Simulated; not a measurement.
{"property": "how strain changes a hop's barrier", "host": "bixbyite Sc2O3", "formula": "Sc2O3", "defect": "an interstitial K", "symbol": "K_i", "method": "Plane-wave PAW DFT, in a supercell of 160 sites with one k-point away from Γ, Gaussian smearing of 0.01 eV and no symmetry, at 0 K and without vibrations, dispersion or spin–orbit coupling. The starts are the lowest form and the highest saddle of the lowest path for long-range travel that a search with elastic bands had found in r²SCAN, without strain and with an older build. r²SCAN relaxed the atoms to 0.005 eV/Å without strain, and to 0.01 at each strain of the series. The saddle, to twice those forces, came from a minimum-mode search that tested its curvature and order once but not its ends, and was mostly followed by relaxations across that mode and our own Newton steps along it. HSE06 and PBEsol each moved the atoms again, without strain. Each method has its own lattice and elastic constants, and its cutoff's middle is 570 eV in r²SCAN, 510 eV in HSE06 and 510 eV in PBEsol. Each relaxed cell was searched for lower electronic states. A strained one starts from the unstrained structure and magnetic order, so another form may come lower under strain. Dipoles come from the stress less the perfect supercell's, averaged over the defect's own symmetry. Charged formation energies have Kumagai and Oba's correction, with r²SCAN's static permittivity and its slope in the strain. Their dipoles take the band edge's own slope, in place of the program's estimated offset. A barrier is a plain difference of energies.", "known_error": "This kind missed its check against measurements. The main methods missed five measured migration volumes, all small, by 93% of their mean size on average. Only one was in a host with a gap, germanium, where r²SCAN has the right sign but over twice the size. No saddle's anisotropy was checked. A migration volume can depend on the supercell's size, mostly in oxides and Ge. In r²SCAN a larger supercell changed 13 of 77 migration volumes by over 10% and 0.5 Å³, with a median of 19% among those. Ten of them were among the 32 in oxides, and two among the five in Ge.", "definitions": "Strain and stress are positive in tension. The conventional cell's a lies along x and its b in the plane of x and y, and tensors are listed as xx, yy, zz, yz, xz and xy. The elastic dipole is minus the formation energy's slope in the strain, with the atoms' chemical potentials fixed. The relaxation volume is that energy's slope in the pressure, where 1 Å³ is 6.24 meV/GPa. It's the crystal's change of volume at a fixed number of sites. An atom's listed neighbours are only its nearest, and may leave out bonds that are over about a tenth longer. A charged defect's values depend on where its electrons go, and have the Fermi level tied to the valence band's top unless they name the conduction band. Where a strain splits either edge, dipoles and slopes take its mean. The barrier is the saddle's energy over the lowest form's, which needn't lie beside it, and leaves out the defect's formation. The migration dipole is the saddle's less the mean over the lowest form's orientations, and a positive migration volume means that pressure raises the barrier. Under biaxial strain the crystal is a film on the named plane with a free face, and under uniaxial stress a bar along the named direction with free sides, both by linear elasticity. Slopes are for the printed orientation under each equivalent plane or direction. The series takes at each sign the one that lowers the energy most, as if the defect could turn, and does so for the form and the saddle separately, so it gives the easiest copy of this hop, which needn't be enough for long-range travel. The barrier's slopes hold only while a strain splits the lowest form's orientations by less than kT.", "notes": ["Another saddle on the path lay within 0.15 eV of this one, and could become the highest under strain.", "This charge needn't be the stable one at a given Fermi level.", "The series changes the barrier by more than the margin at which the search met another form. No such rival was strained, so at the larger strains this needn't be the barrier to travel."], "host_crystal": {"space_group": "Ia-3", "a_b_c_Å": {"r²SCAN": [9.834, 9.834, 9.834], "HSE06": [9.825, 9.825, 9.825], "PBEsol": [9.788, 9.788, 9.788]}, "volume_per_atom_Å3": {"r²SCAN": 11.89, "HSE06": 11.85, "PBEsol": 11.72}, "bulk_modulus_GPa": {"r²SCAN": 182, "HSE06": 182, "PBEsol": 179}, "elastic_constants_in_r²SCAN_GPa": {"C11": 288, "C12": 129, "C44": 93}, "band_gap_eV": {"r²SCAN": 4.44, "HSE06": 5.71, "PBEsol": 3.86}, "gap_under_pressure_meV_per_GPa": {"r²SCAN": 8.3, "HSE06": 8.1, "PBEsol": 6.1}}, "lowest_form": {"charge": 1, "net_spin_μB": 0, "structure_in_r²SCAN": {"point_group_within_0.1_Å": "3", "in_words": "One K lies between the sites, with 3 O at 2.36 Å, 1 Sc at 2.83 Å, 6 O at 2.85 to 2.89 Å, 3 Sc at 2.99 Å and 3 Sc at 3.39 Å. One Sc lies between the sites, with 3 O at 1.99 Å, 3 O at 2.35 Å, 3 Sc at 2.77 Å and 1 K at 2.83 Å. A site of Sc, which in the perfect crystal has 6 neighbours at a mean 2.12 Å, is empty, with 3 O at 2.12 Å and 3 O at 2.61 Å from its middle. The host's other largest moves are O by 0.51 Å, O by 0.51 Å and O by 0.51 Å.", "nearest_atoms_Å": ["Sc 0.87 0.87 -0.87", "K -0.77 -0.77 0.77", "O 1.19 1.28 1.05", "O 1.28 -1.05 -1.19", "O -1.05 1.19 -1.28", "O 1.16 3.20 -0.87", "O 3.20 0.87 -1.16", "O 0.87 1.16 -3.20", "O -1.61 -1.80 -1.18", "O -1.80 1.18 1.61", "O 1.18 -1.61 1.80", "Sc 2.84 2.48 0.23", "Sc 2.48 -0.23 -2.84", "Sc -0.23 2.84 -2.48", "O -1.38 -3.57 1.05", "O -3.57 -1.05 1.38", "O -1.05 -1.38 3.57", "Sc -2.99 -2.63 0.04", "Sc -2.63 -0.04 2.99", "Sc -0.04 -2.99 2.63"]}, "Bader_charges_and_volumes_in_r²SCAN": "K +0.76 e and 14.4 Å³; Sc +1.99 e and 8.5 Å³; the perfect host's O -1.40 e and 14.1 Å³; the perfect host's Sc +2.10 e and 8.6 Å³", "elastic_dipole_eV": {"r²SCAN": [18.7, 18.7, 18.7, -0.1, -0.1, 0.1], "HSE06": [19.0, 19.0, 19.0, -0.2, -0.2, 0.2], "PBEsol": [18.1, 18.1, 18.1, -0.1, -0.1, 0.1]}, "relaxation_volume_Å3": {"r²SCAN": 16.4, "HSE06": 16.6, "PBEsol": 16.2}, "relaxation_volume_with_the_Fermi_level_at_the_conduction_band_Å3": {"r²SCAN": 17.8, "HSE06": 17.9, "PBEsol": 17.2}}, "saddle": {"charge": 1, "net_spin_μB": 0, "structure_in_r²SCAN": {"point_group_within_0.1_Å": "1", "in_words": "One K lies between the sites, with 3 O at 2.24 to 2.30 Å, 3 O at 2.54 to 2.56 Å and 4 Sc at 2.61 to 2.78 Å. One Sc lies between the sites, with 3 O at 1.97 to 1.99 Å, 1 O at 2.21 Å, 1 O at 2.42 Å, 1 K at 2.78 Å and 2 Sc at 2.79 to 2.80 Å. A site of Sc, which in the perfect crystal has 6 neighbours at a mean 2.12 Å, is empty, with 6 O at 2.14 to 2.40 Å from its middle. The host's other largest moves are O by 0.30 Å.", "nearest_atoms_Å": ["Sc 0.30 0.42 1.16", "K -0.59 -0.77 -1.18", "O -1.02 1.86 1.35", "O 1.51 -1.15 1.27", "O 1.80 1.67 0.78", "O -1.37 -1.00 0.97", "O 1.61 -0.71 -1.62", "O -0.91 1.47 -1.56", "O 1.27 1.23 3.23", "O -0.87 -3.20 -1.87", "O -3.13 -0.94 -1.38", "O -0.86 -1.01 -3.71", "Sc 0.76 -2.19 -2.91", "Sc -2.31 -2.56 -0.24", "Sc -2.29 0.52 -2.90", "Sc 0.64 3.00 2.16", "Sc 2.93 0.35 2.13"]}, "Bader_charges_and_volumes_in_r²SCAN": "K +0.73 e and 13.1 Å³; Sc +2.00 e and 8.7 Å³", "elastic_dipole_eV": {"r²SCAN": [29.5, 26.0, 19.6, -0.2, -4.5, -2.2], "HSE06": [29.9, 26.3, 20.0, -0.3, -4.2, -2.4], "PBEsol": [28.4, 25.3, 18.9, -0.3, -4.1, -2.0]}, "relaxation_volume_Å3": {"r²SCAN": 22.0, "HSE06": 22.3, "PBEsol": 21.6}, "relaxation_volume_with_the_Fermi_level_at_the_conduction_band_Å3": {"r²SCAN": 23.3, "HSE06": 23.6, "PBEsol": 22.6}}, "hop": {"largest_moves_between_its_ends": "Sc by (0.2, 0.3, -1.6) Å and K by (-0.2, -0.7, -0.4) Å", "barrier_eV": {"r²SCAN": 1.94, "HSE06": 1.89, "PBEsol": 1.84}, "migration_dipole_eV": {"r²SCAN": [10.8, 7.3, 0.8, -0.2, -4.5, -2.2], "HSE06": [10.9, 7.4, 1.0, -0.3, -4.2, -2.4], "PBEsol": [10.3, 7.2, 0.8, -0.3, -4.1, -2.0]}, "migration_volume_Å3": {"r²SCAN": 5.5, "HSE06": 5.6, "PBEsol": 5.4}, "slopes_of_the_barrier": {"meV_per_%_of_biaxial_strain": {"(0 0 1)": {"r²SCAN": -173, "HSE06": -174, "PBEsol": -167}, "(0 1 0)": {"r²SCAN": -50, "HSE06": -55, "PBEsol": -45}, "(1 0 0)": {"r²SCAN": 15, "HSE06": 12, "PBEsol": 15}}, "meV_per_%_of_strain_under_uniaxial_stress": {"[1 1 0]": {"r²SCAN": -39, "HSE06": -37, "PBEsol": -38}, "[1 -1 0]": {"r²SCAN": -93, "HSE06": -96, "PBEsol": -89}, "[1 0 -1]": {"r²SCAN": -75, "HSE06": -73, "PBEsol": -68}, "[1 0 1]": {"r²SCAN": 36, "HSE06": 31, "PBEsol": 34}, "[0 1 -1]": {"r²SCAN": 3, "HSE06": 1, "PBEsol": 2}, "[0 1 1]": {"r²SCAN": 8, "HSE06": 8, "PBEsol": 9}}}, "classical_rates_with_an_assumed_prefactor_of_1e13_per_s": {"at_400_°C": {"log10_of_hops_per_s": {"r²SCAN": -1.6, "HSE06": -1.1, "PBEsol": -0.7}, "factor_at_1_GPa_of_pressure": {"r²SCAN": 0.55, "HSE06": 0.54, "PBEsol": 0.56}, "range_of_the_methods_in_decades": 0.8}}}, "agreement_of_the_methods": "Each of the defect's volumes and slopes has 3 methods. Of the 13 that aren't close to zero, they agree on every sign, and their range is a median 7% of the largest size.", "series_in_r²SCAN": {"hydrostatic_pressure": {"volume_change_%": [-1.5, 0.0, 1.5], "pressure_GPa": [2.83, 0.0, -2.64], "lowest_form": {"mean_distance_from_K_to_its_3_nearest_O_Å": [2.346, 2.358, 2.37]}, "saddle": {"mean_distance_from_K_to_its_3_nearest_O_Å": [2.265, 2.279, 2.294]}, "barrier_eV": [2.038, 1.944, 1.849]}, "biaxial_strain_on_(0 0 1)_unless_another_is_named": {"strain_%": [-2.0, -1.0, 0.0, 1.0, 2.0], "stress_GPa": [-6.42, -3.11, 0.0, 2.92, 5.64], "volume_change_per_unit_strain": 1.1, "lowest_form": {"mean_distance_from_K_to_its_3_nearest_O_Å": [2.341, 2.349, 2.358, 2.367, 2.375]}, "saddle": {"plane": ["(1 0 0)", "(1 0 0)", null, "(0 0 1)", "(0 0 1)"], "mean_distance_from_K_to_its_3_nearest_O_Å": [2.259, 2.269, 2.279, 2.291, 2.303]}, "barrier_eV": [1.947, 1.936, 1.944, 1.78, 1.634]}, "uniaxial_stress_along_[1 1 0]_unless_another_is_named": {"strain_%": [-1.0, 0.0, 1.0], "stress_GPa": [-2.34, 0.0, 2.25], "volume_change_per_unit_strain": 0.42, "lowest_form": {"direction": ["[1 -1 0]", null, "[1 1 0]"], "mean_distance_from_K_to_its_3_nearest_O_Å": [2.355, 2.358, 2.361]}, "saddle": {"direction": ["[1 0 1]", null, "[1 -1 0]"], "mean_distance_from_K_to_its_3_nearest_O_Å": [2.282, 2.279, 2.286]}, "barrier_eV": [1.906, 1.944, 1.847]}}, "run_times": ["r²SCAN relaxation and search for lower states of the perfect supercell, in the DFT code (160 atoms): 311 s on 8 vCPUs (AMD EPYC).", "r²SCAN relaxation and search for lower states, in the DFT code (161 atoms): 464 s on 8 vCPUs (AMD EPYC 9755).", "r²SCAN relaxations and searches for lower states under strain of the perfect supercell, in the DFT code, 6 runs (160 atoms): 551 to 1,121 s each on 8 vCPUs (AMD EPYC).", "r²SCAN relaxations and searches for lower states under strain, in the DFT code (161 atoms): 2,788 s on 8 vCPUs (AMD EPYC 9755).", "r²SCAN saddle search and search for lower states, in the DFT code (161 atoms): 1,137 s on 8 vCPUs (AMD EPYC 9755).", "r²SCAN saddle searches and searches for lower states under strain, in the DFT code (161 atoms): 3,086 s on 8 vCPUs (AMD EPYC 9755).", "HSE06 relaxation and search for lower states of the perfect supercell, in the DFT code (160 atoms): 33 s on one H200.", "HSE06 relaxation and search for lower states, in the DFT code (161 atoms): 44 s on one H100.", "HSE06 saddle search and search for lower states, in the DFT code (161 atoms): 41 s on one H100.", "PBEsol relaxation and search for lower states of the perfect supercell, in the DFT code (160 atoms): 114 s on 8 vCPUs (AMD EPYC).", "PBEsol relaxation and search for lower states, in the DFT code (161 atoms): 198 s on 8 vCPUs (AMD EPYC 9755).", "PBEsol saddle search and search for lower states, in the DFT code (161 atoms): 198 s on 8 vCPUs (AMD EPYC 9755)."]}